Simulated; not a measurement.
{"formula": "C24H22O4", "space_group": "P-1", "property": "band gap", "method": {"name": "HSE06, without phonons or spin–orbit coupling, but for the values that name the coupling", "program": "dft", "known_error": "In our tests on crystals of molecules or rare-gas atoms, HSE06's gap was 2 to 4.6 eV narrower than our G₀W₀'s and 3.8 narrower than one measured band gap, though 0.3 above one edge of absorption."}, "notes": ["Coordinates of k are in the reciprocal axes of the conventional cell."], "values": {"band_gap_eV": 4.02, "gap_type": "indirect", "valence_top_at": "zone-boundary point k = (0, 0.5, 0)", "conduction_bottom_at": "zone-boundary point k = (0.5, −0.5, 0)", "least_direct_gap_eV": 4.06, "least_direct_gap_at": "zone-boundary point k = (0, 0.5, 0)", "band_gap_with_spin_orbit_eV": 4.02}, "structure": {"cell": {"a": 8.063, "b": 8.08, "c": 8.278, "alpha": 116.36, "beta": 106.44, "gamma": 99.76}, "sites": [["C", "2i", 0.0107, 0.0218, 0.2342], ["C", "2i", 0.0571, 0.3258, 0.8359], ["C", "2i", 0.0569, 0.885, 0.2814], ["C", "2i", 0.1126, 0.2214, 0.3555], ["C", "2i", 0.2128, 0.9535, 0.4532], ["C", "2i", 0.2305, 0.3964, 1.0128], ["C", "2i", 0.2642, 0.2869, 0.5298], ["C", "2i", 0.3173, 0.6248, 0.6311], ["C", "2i", 0.3159, 0.1504, 0.5753], ["C", "2i", 0.3564, 0.8557, 0.9746], ["C", "2i", 0.4133, 0.8188, 0.8215], ["C", "2i", 0.4426, 0.0356, 0.1515], ["H", "2i", 0.1086, 0.0259, 0.8978], ["H", "2i", 0.0726, 0.3233, 0.3145], ["H", "2i", 0.1681, 0.588, 0.5822], ["H", "2i", 0.2097, 0.3406, 0.1063], ["H", "2i", 0.2491, 0.8481, 0.4902], ["H", "2i", 0.2427, 0.7429, 0.9528], ["H", "2i", 0.2825, 0.5561, 0.0991], ["H", "2i", 0.3347, 0.3449, 0.9649], ["H", "2i", 0.3552, 0.6256, 0.5143], ["H", "2i", 0.3973, 0.0629, 0.2697], ["H", "2i", 0.4352, 0.2031, 0.7092], ["O", "2i", 0.014, 0.4396, 0.7853], ["O", "2i", 0.3688, 0.4768, 0.6641]], "relaxed_in": "r²SCAN+rVV10", "starting_structure": "a measured one from the Crystallography Open Database"}, "ground_state": {"method": "r²SCAN+rVV10", "program": "dft", "energy_above_hull_meV_per_atom": 185, "band_gap_eV": 3.19, "magnetic_order": "none"}, "notes_on_the_results": {"notes": ["Spin–orbit coupling doesn't change the gap in r²SCAN on this structure, and so is taken not to change HSE06's."]}, "run_times": {"this_property": ["HSE06 single point with band energies (50 atoms, 3×3×3 k-mesh, bands at 8 k-points): 46 s on 32 vCPUs (Intel Xeon).", "r²SCAN single point, 2 runs (50 atoms): 6 s (3×3×3 k-mesh) and 15 s (120 k-points) on 16 vCPUs (AMD EPYC).", "r²SCAN single point with band energies, 3 runs (50 atoms, 3×3×3 k-mesh): from 11 s (bands at 120 k-points) to 11 s (bands at 45 k-points) on 16 vCPUs (AMD EPYC), summing to 33 s.", "r²SCAN+SOC single point with band energies (50 atoms, 3×3×3 k-mesh, with a search for the band edges over many further k-points): 16 s on 16 vCPUs (AMD EPYC).", "Together these used 43 vCPU-minutes.", "Of these, the runs added for a study of the band edges with spin–orbit coupling (methods run: r²SCAN, r²SCAN+SOC) used 19 vCPU-minutes.", "A calculation may also rest on runs that weren't added for it."]}}